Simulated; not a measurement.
{"formula": "V3Mo3Al2", "space_group": "R32", "property": "magnetic ordering temperature, exchange couplings and magnons", "method": {"name": "r²SCAN linear response, with a classical Monte Carlo", "program": "The DFT code and UppASD 6.0.2"}, "notes": ["The spins are turned slightly, with all the electrons free to relax, and the energy is mapped on E = −Σ J e·e over pairs of unit vectors, so a positive J favours parallel spins.", "The Curie–Weiss temperature is much rougher than an ordering temperature, and can have the wrong sign where couplings compete.", "A coupling's neighbours are the number of such pairs that an atom of its first site has, on average."], "caution": "Some of these results are doubtful; see the notes after them.", "structure": {"cell": {"a": 6.888, "c": 8.394}, "sites": [["V", "9d", 0.2556, 0, 0], ["Mo", "9e", 0.7501, 0, 0.5], ["Al", "6c", 0, 0, 0.2452]], "relaxed_in": "r²SCAN", "starting_structure": "a calculated one from the Open Quantum Materials Database"}, "values": {"curie_temperature_K": 62, "mean_field_temperature_K": 71, "curie_weiss_temperature_K": 71, "model_keeps_the_order": true, "magnon_bandwidth_meV": 161, "spin_wave_stiffness_meV_Å2": 586, "exchange_stiffness_pJ_per_m": 2.3, "mean_spins_with_what_they_induce_μB": {"V": 0.37}, "chief_couplings": [{"pair": "V–V", "distance_Å": 2.95, "neighbours": 2, "J_meV": -1.1}, {"pair": "V–V", "distance_Å": 3.05, "neighbours": 2, "J_meV": -0.71}, {"pair": "V–V", "distance_Å": 4.51, "neighbours": 4, "J_meV": 0.97}, {"pair": "V–V", "distance_Å": 4.56, "neighbours": 4, "J_meV": 1.1}, {"pair": "V–V", "distance_Å": 4.86, "neighbours": 2, "J_meV": 3.17}, {"pair": "V–V", "distance_Å": 4.86, "neighbours": 4, "J_meV": -0.16}, {"pair": "V–V", "distance_Å": 5.65, "neighbours": 2, "J_meV": 0.51}, {"pair": "V–V", "distance_Å": 6.87, "neighbours": 4, "J_meV": 0.4}, {"pair": "V–V", "distance_Å": 6.87, "neighbours": 2, "J_meV": 0.15}]}, "ground_state": {"method": "r²SCAN", "program": "dft", "energy_above_hull_meV_per_atom": 15, "magnetic_order": "ferromagnetic"}, "notes_on_the_results": {"notes": ["In this calculation it is a metal.", "All of one atom's couplings add up to: V +18.5 meV. The model fades them out between 12 and 24 Å, and each sum is of the faded ones, though the chief couplings are given whole. Couplings that aren't listed change these sums markedly.", "In the model this order is stable against every small turn, so no spiral, canting or other order lies lower.", "Moments this small change their size as they turn, which the model leaves out, so the temperatures may be wrong by a factor of two or more.", "The magnons are from linear spin-wave theory without anisotropy. Their stiffness is the geometric mean of three principal values that run from 450 to 670 meV Å². The higher magnons would be broadened by the electrons' spin flips. The model holds these small moments at a fixed size, so its magnons may be far off.", "The response is on a k-mesh of 686 points, with a smearing of 0.1 eV.", "A metal's distant couplings converge slowly. In our test on 142 metals of up to 16 atoms, by the force theorem, a k-mesh 1.5 times as fine, with the couplings faded out by 36 Å, changed the mean-field temperature by a median 1%. It changed those stiffnesses and magnon speeds that we would give as values by a median 3%, and one in ten by over 14%, and it reversed the order's stability against small turns in 9 of the metals.", "The remaining notes are on the crystal's structure and ground state.", "DFT often gives a metal weak moments that the real one lacks, so this one's may not be real."]}, "run_times": {"this_property": ["r²SCAN single point (8 atoms, 128 k-points, spin-polarised, light settings): 12 s on 4 vCPUs (Intel Xeon).", "r²SCAN single point with exchange couplings (8 atoms, 686 k-points, spin-polarised): 8.4 min on 8 vCPUs (Intel Xeon).", "UppASD, classical Heisenberg Monte Carlo temperature scan with the model's ground state and spin waves (3 spins and 2,226 couplings per cell, supercells of some thousands of spins): 3.3 min on 4 vCPUs (Intel Xeon).", "Together these used 82 vCPU-minutes."]}}